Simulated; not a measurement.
{"formula": "TiFe14Al", "space_group": "Cmmm", "property": "Bader charges", "method": {"name": "r²SCAN, with Bader's analysis of the density", "program": "our DFT code", "known_error": "In our tests on over 100 crystals, our DFT code's and VASP's mean charges of an element differed by 0.01 e in the median, and by about 0.3 e at most, in perchlorates, where our DFT code's match a calculation with all the electrons."}, "notes": ["Sites are numbered by element in the order of the structure's list, and are given only where an element's atoms differ by 0.05 e or more.", "A Bader charge is not an oxidation state: in a salt it's usually smaller, and in an alloy it also counts how the atoms share the space.", "Our own script averages the atoms' charges, and gives any maximum of the density on a bond between two like atoms of a non-metal or metalloid to those atoms.", "Electrons between the atoms, as in an electride, count as an atom's unless the density has a maximum there.", "The remaining notes are on the crystal's structure and ground state.", "r²SCAN puts the magnetic metals Cr, Fe and Co too low in energy beside many of their compounds, so one that has been made can seem unstable, most of all where that element is among its competing phases.", "r²SCAN can give a metal moments that are too large, or that the real one lacks, and can choose the wrong order."], "values": {"mean_charges_e": {"Ti": 1.22, "Fe": -0.18, "Al": 1.24}, "charges_of_unlike_sites_e": {"Fe1": 0.02, "Fe2": -0.01, "Fe3": -0.63, "Fe4": 0.02, "Fe5": -0.06, "Fe6": -0.25}, "mean_basin_volumes_Å3": {"Ti": 9.4, "Fe": 12.5, "Al": 8.2}}, "structure": {"cell": {"a": 5.857, "b": 8.102, "c": 8.098}, "sites": [["Ti", "2a", 0, 0, 0], ["Fe", "2c", 0.5, 0, 0.5], ["Fe", "2d", 0, 0, 0.5], ["Fe", "4e", 0.25, 0.25, 0], ["Fe", "4f", 0.25, 0.25, 0.5], ["Fe", "8n", 0, 0.2532, 0.2495], ["Fe", "8o", 0.2483, 0, 0.2574], ["Al", "2b", 0.5, 0, 0]], "relaxed_in": "r²SCAN", "starting_structure": "a calculated one from the Alexandria database"}, "ground_state": {"method": "r²SCAN", "program": "our DFT code", "energy_above_hull_meV_per_atom": 16, "magnetic_order": "ferrimagnetic"}, "run_times": {"this_property": ["Our DFT code, r²SCAN single point with Bader charges (16 atoms, 1,152 k-points, spin-polarised): 2.5 min on 16 vCPUs (AMD EPYC)."]}}